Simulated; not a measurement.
{"formula": "Mg4Co2In5", "space_group": "P2/m", "property": "orbital make-up of the electronic states", "method": {"name": "r²SCAN, with Löwdin's projections of the states", "program": "our DFT code", "known_error": "In our tests on 61 crystals, our DFT code and VASP agreed within 0.05 eV on a centre and 1 point on a share nine times in ten, but another choice of orbitals often changes a share by 10 to 60% of itself, and typically moves a centre by 0.1 eV, or by 0.3 for an early metal's d and 0.7 for a metal's p."}, "notes": ["Our DFT code projects the states on free atoms' orbitals, made orthogonal by Löwdin's method, and our own script averages over energy, so counts and shares are approximate.", "A shell's centre is the mean energy of the middle 80% of its filled states, over all its element's atoms, and its marks are the means around their 10% and 90% points. Its count includes its share of the bonds, so a formally empty shell has one too.", "Energies are from the Fermi level, and states are counted down to −12 eV, or −17 for In 5s and In 5p. A shell may have gaps between its marks, so its centre is a mean and needn't be a level. Weight in a distant band can pull a mark far out, and the centre too.", "Densities of states are of both spins, and are converged to about 5%, except beside narrow peaks and in dips. Those at the Fermi level are averaged over about 0.1 eV, so beside a steep edge they take in its tail.", "The rest of the states lies in shells that aren't named, such as most elements' outer s, or in no orbital, as between the atoms. Most metals' empty p shells aren't projected on, so their neighbours' counts and shares take in part of that weight.", "These states are calculated without spin–orbit coupling, which would split In 5p.", "The remaining notes are on the crystal's structure and ground state.", "r²SCAN puts the magnetic metals Cr, Fe and Co too low in energy beside many of their compounds, so one that has been made can seem unstable, most of all where that element is among its competing phases.", "r²SCAN can give a metal moments that are too large, or that the real one lacks, and can choose the wrong order."], "structure": {"cell": {"a": 7.547, "b": 3.205, "c": 9.232, "beta": 94.18}, "sites": [["Mg", "2m", 0.2816, 0, 0.5658], ["Mg", "2m", 0.3126, 0, 0.1542], ["Co", "2n", 0.4376, 0.5, 0.3833], ["In", "1b", 0, 0.5, 0], ["In", "2n", 0.0567, 0.5, 0.333], ["In", "2n", 0.3498, 0.5, 0.8513]], "relaxed_in": "r²SCAN", "starting_structure": "a calculated one from the Alexandria database"}, "values": {"filled_shells": {"Co 3d": {"electrons_per_atom": 8.0, "centre_eV": -2.06, "lower_mark_eV": -3.5, "upper_mark_eV": -0.7}, "In 5s": {"electrons_per_atom": 1.4, "centre_eV": -5.38, "lower_mark_eV": -8.5, "upper_mark_eV": -1.4}, "In 5p": {"electrons_per_atom": 2.5, "centre_eV": -3.13, "lower_mark_eV": -7.1, "upper_mark_eV": -0.6}}, "states_at_the_fermi_level_per_eV_per_atom": 0.41, "mean_states_per_eV_per_atom_in_ranges_from_the_fermi_level": {"−1.5 to 0 eV": 0.62, "−0.3 to 0 eV": 0.43, "0 to 0.3 eV": 0.4, "0 to 1.5 eV": 0.46}, "shares_at_the_fermi_level_percent": {"In 5p": 46, "Co 3d": 28, "In 5s": 8, "the rest": 17}, "states_at_the_fermi_level_per_eV_per_atom_of_its_element": {"Co 3d": 0.62, "In 5s": 0.074, "In 5p": 0.41}}, "ground_state": {"method": "r²SCAN", "program": "our DFT code", "energy_above_hull_meV_per_atom": 98, "magnetic_order": "antiferromagnetic"}, "notes_on_the_results": {"notes": ["Within 1.5 eV of the Fermi level the density of states, per eV and atom and averaged over about 0.1 eV, is highest (0.78) at −0.65 eV. Within 1.5 eV of the Fermi level it is lowest (0.39) at +0.80 eV."]}, "run_times": {"this_property": ["Our DFT code, r²SCAN single point with density of states (22 atoms, 165 k-points, 720-point k-mesh for the density of states, spin-polarised): 2.8 min on 16 vCPUs (AMD EPYC)."]}}